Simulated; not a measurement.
{"formula": "SrGeO3", "space_group": "P2_1/c", "property": "Bader charges", "method": {"name": "r²SCAN, with Bader's analysis of the density", "program": "our DFT code", "known_error": "In our tests on over 100 crystals, our DFT code's and VASP's mean charges of an element differed by 0.01 e in the median, and by about 0.3 e at most, in perchlorates, where our DFT code's match a calculation with all the electrons."}, "notes": ["A Bader charge is not an oxidation state: in a salt it's usually smaller, and in an alloy it also counts how the atoms share the space.", "Our own script averages the atoms' charges, and gives any maximum of the density on a bond between two like atoms of a non-metal or metalloid to those atoms.", "The remaining notes are on the crystal's structure and ground state.", "The gap in r²SCAN is typically 20 to 30% too narrow, by our tests."], "caution": "The crystal's structure or ground state is in some doubt; see the notes after the results.", "structure": {"cell": {"a": 5.76, "b": 7.139, "c": 8.51, "beta": 122.1}, "sites": [["Sr", "4e", 0.1203, 0.0724, 0.3681], ["Ge", "4e", 0.3776, 0.581, 0.5852], ["O", "4e", 0.1057, 0.7317, 0.4599], ["O", "4e", 0.3066, 0.1094, 0.917], ["O", "4e", 0.4721, 0.5191, 0.805]], "relaxed_in": "r²SCAN", "starting_structure": "a calculated one from the Open Quantum Materials Database"}, "values": {"mean_charges_e": {"Sr": 1.66, "Ge": 2.38, "O": -1.35}, "mean_basin_volumes_Å3": {"Sr": 16.8, "Ge": 8.5, "O": 16.2}}, "ground_state": {"method": "r²SCAN", "program": "our DFT code", "energy_above_hull_meV_per_atom": 91, "magnetic_order": "none"}, "notes_on_the_results": {"notes": ["The remaining notes are on the crystal's structure and ground state.", "The crystal lies 91 meV per atom above another structure of this formula, a measured one (COD 1530475) in space group P-1."]}, "run_times": {"this_property": ["Our DFT code, r²SCAN single point with Bader charges (20 atoms, 126 k-points): 10 s on 16 vCPUs (AMD EPYC)."]}}